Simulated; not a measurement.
{"formula": "Ca2B5O9Cl·H2O", "space_group": "Cc", "property": "a calculation that gave no result", "of": {"calculation": "Bader's analysis"}, "method": {"name": "Bader's analysis, for the crystal as relaxed in r²SCAN", "program": "dft"}, "notes": ["The remaining notes are on the crystal's structure and ground state.", "The gap in r²SCAN is typically 20 to 30% too narrow, by our tests."], "structure": {"cell": {"a": 6.302, "b": 11.331, "c": 11.432, "beta": 89.9}, "sites": [["Ca", "4a", 0, 0.0258, 0], ["Ca", "4a", 0.1592, 0.2507, 0.725], ["H", "4a", 0.1222, 0.482, 0.2654], ["H", "4a", 0.4043, 0.0367, 0.2378], ["B", "4a", 0.0422, 0.4655, 0.9948], ["B", "4a", 0.1693, 0.2648, 0.0604], ["B", "4a", 0.2016, 0.2571, 0.2853], ["B", "4a", 0.3059, 0.2011, 0.4871], ["B", "4a", 0.4814, 0.1871, 0.9495], ["O", "4a", 0.0561, 0.4519, 0.7268], ["O", "4a", 0.0881, 0.2212, 0.5163], ["O", "4a", 0.1064, 0.4239, 0.4656], ["O", "4a", 0.2032, 0.3872, 0.0162], ["O", "4a", 0.2608, 0.1786, 0.979], ["O", "4a", 0.2741, 0.253, 0.174], ["O", "4a", 0.336, 0.0708, 0.4962], ["O", "4a", 0.3589, 0.2387, 0.3669], ["O", "4a", 0.4424, 0.2627, 0.5709], ["O", "4a", 0.499, 0.2152, 0.8198], ["Cl", "4a", 0.0547, 0.0087, 0.7499]], "relaxed_in": "r²SCAN", "starting_structure": "a measured one from the Crystallography Open Database"}, "ground_state": {"method": "r²SCAN", "program": "dft", "energy_above_hull_meV_per_atom": 0, "magnetic_order": "none"}, "notes_on_the_results": {"notes": ["The DFT code has no result, since this run didn't finish."]}, "run_times": {"this_calculation": ["r²SCAN single point with Bader charges, stopped by an error, 3 runs (40 atoms, 96 k-points): 3.3 to 5.1 min each on 16 vCPUs (AMD EPYC), summing to 14 min."]}}